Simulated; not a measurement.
{"formula": "PbBi2NiO6", "space_group": "R3", "property": "relaxed structure and formation energy", "method": {"name": "r²SCAN+U (U = 2.4 eV on Ni)", "program": "dft", "known_error": "On oxides and halides with a U in our tests, it missed measured formation enthalpies by 0.03 eV per atom and volumes by 1% on average. Its competing phases and elements may have used any of our builds. Put on one zero, their energies agreed within 0.13 meV per atom in nine of ten, but about one magnetic run in fifty ended in another state."}, "notes": ["A learned potential took the relaxation's first steps, and DFT finished it. No distortion of lower symmetry was looked for, except any that an order of spins or orbitals brings, so the crystal may be unstable against one.", "The values with spin–orbit coupling rest on a further run, with no atom moved and the spins started along c. All the others leave it out. In our tests on four compounds of Pb, formation energies lay 0.12 eV per atom below measured enthalpies on average without the coupling, and 0.03 below with it.", "The hull is built from a list of measured and predicted phases of these elements, in the same method. Most of those were relaxed by a learned potential and then loosely by DFT, which in a few left the potential's cell as it was.", "The energies of the metals with a U, and of O₂, F₂ and Cl₂, each have a shift that is fitted to measured formation enthalpies.", "A label such as Bi1 counts that element's sites, in the structure's order.", "The formation energy is relative to fcc Pb, rhombohedral Bi, Ni's fitted energy and O₂'s fitted energy.", "Its gap is called direct or indirect in the zone of the magnetic cell, which is twice as large as the crystal's primitive cell and folds its bands.", "In our tests on oxides of divalent Mn or Ni, the gap in r²SCAN with a U was mostly too narrow, by up to 1.8 eV.", "r²SCAN+U can choose the wrong magnetic order, or give one to a crystal that really has none."], "structure": {"cell": {"a": 5.798, "c": 14.349}, "sites": [["Pb", "3a", 0, 0, 0], ["Bi", "3a", 0, 0, 0.2188], ["Bi", "3a", 0, 0, 0.7218], ["Ni", "3a", 0, 0, 0.5041], ["O", "9b", 0.0263, 0.6031, 0.7751], ["O", "9b", 0.0388, 0.4319, 0.2713]], "relaxed_in": "r²SCAN+U (U = 2.4 eV on Ni)", "before_relaxation": {"source": "a calculated one from the Alexandria database", "space_group": "R3", "cell": {"a": 5.839, "c": 14.631}, "sites": [["Pb", "3a", 0, 0, 0], ["Bi", "3a", 0, 0, 0.2178], ["Bi", "3a", 0, 0, 0.7207], ["Ni", "3a", 0, 0, 0.5036], ["O", "9b", 0.0246, 0.6099, 0.774], ["O", "9b", 0.0382, 0.4242, 0.2702]]}}, "values": {"formation_energy_eV_per_atom": -1.212, "energy_above_hull_meV_per_atom": 51, "band_gap_eV": 2.23, "gap_is_direct": false, "least_direct_gap_eV": 2.3, "density_g_per_cm3": 9.3, "volume_Å3_per_atom": 13.93, "magnetic_order": "antiferromagnetic", "kind_of_order_is_decided_in_this_method": true, "net_moment_μB_per_formula_unit": 0.0, "formation_energy_with_spin_orbit_eV_per_atom": -1.095, "band_gap_with_spin_orbit_eV": 2.21, "dimensions_of_bonding": 3, "is_polar": true, "nearest_neighbours_Å": {"Ni–O": 2.08, "Pb–O": 2.13, "Bi–O": 2.27}, "neighbours": {"Pb": "6 O (3 at 2.13 and 3 at 2.25 Å) [PbO₆ octahedron, angles 78 to 104°]", "Bi1": "6 O (3 at 2.27 and 3 at 2.52 Å)", "Bi2": "6 O (3 at 2.30 and 3 at 2.50 Å)", "Ni": "6 O (3 at 2.08 and 3 at 2.13 Å) [NiO₆ octahedron, angles 79 to 103°]", "O1": "1 Ni at 2.08 Å, 1 Pb at 2.25 Å and 2 Bi at 2.27 and 2.50 Å", "O2": "1 Ni at 2.13 Å, 1 Pb at 2.13 Å and 2 Bi at 2.30 and 2.52 Å"}, "shortest_distances_of_other_pairs_Å": {"Bi–Ni": 3.12, "Pb–Bi": 3.14}, "lowest_mixture_of_other_formulas": [{"formula": "Pb2Bi2O7", "space_group": "Fdd2", "share_of_atoms": 0.55, "formation_energy_eV_per_atom": -1.224, "structure_is_by_analogy": true}, {"formula": "Bi2O3", "space_group": "P2_1/c", "share_of_atoms": 0.25, "formation_energy_eV_per_atom": -1.373, "structure_is_from": "the Materials Project"}, {"formula": "NiO", "space_group": "Fm-3m", "share_of_atoms": 0.2, "formation_energy_eV_per_atom": -1.234, "structure_is_from": "the Materials Project"}], "energy_above_that_mixture_meV_per_atom": 51}, "notes_on_the_results": {"notes": ["Through its 6 O, Pb shares a face with 1 Bi, edges with 3 Bi, and corners with 3 Bi and 6 Ni. Through its 6 O, Bi1 shares a face with 1 Pb, edges with 3 Ni, and corners with 3 Pb and 6 Bi (Bi–O–Bi 118 to 119°). Through its 6 O, Bi2 shares a face with 1 Ni, edges with 3 Pb, and corners with 6 Bi (Bi–O–Bi 118 to 119°) and 3 Ni. Through its 6 O, Ni shares a face with 1 Bi, edges with 3 Bi, and corners with 6 Pb and 3 Bi.", "Another structure of this formula, one from OQMD in space group P2_1/c, lies 3 meV per atom above the crystal, which counts as a tie, and its volume is about 5% smaller.", "Occupations of the d shells' natural orbitals, out of 1 for each spin, with U = 2.4 eV on Ni: Ni, majority 1.00 × 3, 0.99 × 2 and minority 0.99 × 3, 0.14 × 2."]}, "run_times": {"relaxation_and_ground_state": ["The learned potential PET-OMat, first guess at the structure, which DFT may not use (10 atoms): 11 s on 4 vCPUs (AMD EPYC).", "r²SCAN+U single point, 5 runs: from 6 s (10 atoms, 50 k-points, spin-polarised, light settings) to 13 s (10 atoms, 4×4×4 k-mesh, spin-polarised, light settings) on 4 vCPUs, summing to 46 s.", "r²SCAN+U single point, 5 runs (spin-polarised): from 5 s (10 atoms, 7×7×7 k-mesh) to 58 s (20 atoms, 162 k-points) on 16 vCPUs, summing to 93 s.", "r²SCAN+U relaxation (10 atoms, 4×4×4 k-mesh, spin-polarised, 7 steps): 42 s on 4 vCPUs (Intel Xeon).", "r²SCAN+U single point with band energies, 4 runs (20 atoms, spin-polarised): from 15 s (24 k-points, bands at 14 k-points) to 79 s (162 k-points, bands at 67 k-points) on 16 vCPUs, summing to 2.7 min.", "r²SCAN+U+SOC single point with band energies (20 atoms, 24 k-points, bands at 14 k-points): 36 s on 16 vCPUs (Intel Xeon).", "Together these used 84 vCPU-minutes."]}}